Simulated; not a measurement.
{"material": "amorphous SiO₂/largely crystalline HfO₂ with an oxide layer of 75% Al and 25% Li", "family": "dipole layers between amorphous silica and largely crystalline hafnia", "design": {"dopant": "Al", "codopant": "Li", "share": 25}, "added_cations_1e14_per_cm2": {"Al": 5.44, "Li": 1.81}, "method": "Learned potentials made this structure. NEP89 quenched the two films, and PET-MAD relaxed them, and then, with every mass set to 25 u, melted the middle of the stack at 5000 K, held it at 3200 K for 4.5 ps, cooled it to 1400 K in 9 ps and then to 100 K, and relaxed it. r²SCAN at 500 eV (PAW, Γ point, dipole correction) then relaxed it for up to 12 steps, towards 0.12 eV/Å. Atoms tagged 0 stayed where the potentials put them, and those tagged 2 moved as one body. The undoped stacks' and crystalline oxides' values were calculated beforehand in the DFT code, with the same PAW files. A threshold shift is the vacuum step of a blank, which is the same stack with a layer of HfO₂, less this stack's.", "check_against_measurements": "This method missed its check: for six elements, differences between mean shifts were 0.32 V off, where 0.25 was allowed and predicting no change gives 0.44. That supports a large change's direction, and not its size. The other quantities are unchecked. Measured with Al alone, in other stacks: +40 mV for each 10¹⁴/cm² (Suarez-Segovia et al., IEEE Electron Device Letters), and +0.12 V for 0.56 nm of its oxide (Zheng et al., IEEE Transactions on Electron Devices, 2022). No measured shift was compared for Li.", "limits": "There is no silicon channel, gate metal or fixed charge, and the layer was put at the interface by hand. The potentials have no explicit long-range electrostatics. PET-MAD's energies favour large dipoles more than r²SCAN's do, so it probably exaggerates differences between layers. The slab's free faces can set its gap. The melt's height is fixed by an assumed volume for each oxide, which the added thickness mostly repeats.", "note": "This is one small glass. Its step scatters from glass to glass by 0.6 to 1.2 V, depending on the layer, so only the mean of many is a prediction. A state's shares are as the DFT code divides it among the atoms, and another division would give other shares.", "zero_of_the_shifts": "The blank only adds HfO₂ to HfO₂, which should shift nothing, yet its vacuum step lies 0.26 ± 0.05 V from that of the stack with no layer, for an unknown cause. So the zero of these shifts is unsure by about that much, and those from the blank were mostly more negative than the measured ones.", "threshold_shift_of_all_cells_V": {"mean": -0.305, "standard_error": 0.081, "cells": 128, "mean_from_the_stack_with_no_layer": -0.041}, "r2SCAN": {"vacuum_step_hafnia_less_silica_eV": -1.803, "slab_gap_eV": 4.355, "highest_filled_state_shares": {"O": 0.94, "Si": 0.0, "Hf": 0.03, "Al": 0.02, "Li": 0.01}, "lowest_empty_state_shares": {"O": 0.4, "Si": 0.0, "Hf": 0.6, "Al": 0.0, "Li": 0.0}, "threshold_shift_V": 0.21, "largest_force_left_eV_per_angstrom": 0.075, "dopants": {"Al": {"effective_coordination_number": 4.03, "oxygen_bond_angstrom": 1.793, "share_of_its_oxygens_on_Si": 0.47, "share_of_its_oxygens_on_Hf": 0.47}, "Li": {"effective_coordination_number": 3.14, "oxygen_bond_angstrom": 2.023, "share_of_its_oxygens_on_Si": 0.14, "share_of_its_oxygens_on_Hf": 0.86}}, "Si_O_Si_bridges": 43, "oxygens_on_one_Si": 9, "O_O_bonds": 0}, "structure_from_the_learned_potentials": {"cell_angstrom": [10.5, 10.5, 28.0], "elements": "O O O Si O O Si O O Si Si Si O O Si Si O Si O Si O Si Si Si O O Si O Si O O O Si Si O O Si O O Si O O Si O O O O O O O O O O Si O Si Si O O Si O O O O O O O O Si O O O O O O O Hf Hf Hf Hf Hf Hf O Hf O Hf O O O O Hf O Hf O O O Hf O O Hf O O O O O O Hf Hf O O O O Hf Hf O O O O O O O O O O Hf O O O O O Hf Hf Hf Hf O Hf O Hf O O O O O Hf Al Al O O O O O Al O Al O Al Li O Al Li O O", "tags": "100100001000001110111101111100100010100001000010111100110001100001110101211222212111111212221122221122111111212121212111212221212211222212121221111111111111111111", "positions_angstrom": [[3.487, 1.554, 12.594], [1.394, 6.51, 7.404], [8.62, 4.161, 5.147], [0.729, 6.298, 10.723], [8.257, 10.079, 8.686], [5.277, 7.773, 5.619], [3.845, 8.242, 6.186], [9.301, 0.424, 6.585], [4.902, 8.316, 10.196], [4.896, 7.31, 8.897], [1.675, 0.043, 8.772], [8.517, 4.153, 8.275], [9.757, 8.275, 7.318], [2.667, 0.768, 7.735], [8.47, 10.061, 10.332], [0.204, 2.876, 13.131], [8.455, 3.041, 11.4], [6.628, 7.547, 6.472], [4.548, 5.841, 9.519], [4.297, 2.461, 11.55], [4.156, 2.02, 9.973], [7.598, 8.76, 12.76], [4.367, 3.67, 6.189], [4.656, 8.119, 11.823], [9.95, 10.492, 10.885], [10.282, 5.069, 11.22], [8.704, 4.676, 11.225], [0.988, 7.499, 11.725], [2.022, 5.938, 6.022], [6.277, 7.185, 8.039], [8.14, 8.711, 11.187], [3.202, 4.806, 6.055], [3.911, 0.792, 6.725], [8.727, 9.536, 7.236], [6.555, 2.678, 9.454], [3.847, 7.892, 7.79], [0.85, 0.529, 11.457], [3.892, 2.138, 5.767], [4.679, 3.568, 7.779], [0.535, 7.675, 8.125], [0.061, 2.708, 6.316], [0.789, 4.246, 13.579], [7.195, 4.681, 5.817], [7.486, 8.92, 6.405], [1.434, 8.998, 8.368], [0.747, 5.16, 5.305], [8.211, 7.711, 13.834], [3.81, 9.864, 5.944], [10.491, 6.988, 9.462], [7.425, 0.664, 10.836], [6.0, 8.466, 12.632], [5.885, 2.436, 11.962], [7.202, 4.192, 7.355], [10.064, 4.243, 5.966], [8.069, 5.323, 12.53], [3.687, 5.48, 10.866], [5.148, 2.332, 8.707], [7.341, 6.294, 5.756], [0.371, 0.977, 8.571], [7.109, 2.223, 10.926], [1.989, 0.191, 10.354], [2.702, 7.331, 5.432], [9.688, 4.899, 7.418], [8.979, 2.593, 8.391], [5.714, 4.137, 5.339], [2.152, 5.616, 10.387], [3.864, 4.035, 11.556], [8.228, 4.917, 9.681], [9.943, 1.676, 7.44], [4.143, 6.569, 11.988], [5.21, 1.019, 7.721], [3.468, 8.984, 12.512], [9.936, 0.823, 22.853], [8.132, 6.897, 17.046], [7.846, 1.26, 18.508], [1.187, 3.216, 20.837], [2.94, 4.634, 21.318], [1.187, 1.971, 22.425], [8.193, 7.216, 22.428], [9.843, 5.777, 17.311], [6.439, 4.635, 21.318], [8.322, 3.151, 18.728], [6.381, 6.977, 18.888], [8.091, 8.054, 18.795], [0.98, 7.477, 16.841], [3.188, 0.441, 16.924], [6.386, 9.58, 19.159], [8.198, 8.465, 20.846], [8.124, 9.333, 17.256], [1.189, 5.744, 21.038], [9.94, 9.88, 21.331], [1.19, 8.466, 20.845], [1.201, 3.277, 18.717], [1.227, 10.039, 17.281], [9.943, 8.512, 22.808], [2.938, 8.514, 22.801], [8.188, 1.969, 22.423], [2.936, 3.266, 22.793], [8.271, 4.394, 17.205], [6.431, 5.646, 17.055], [9.937, 3.265, 22.799], [4.688, 0.496, 21.034], [9.929, 9.704, 19.158], [10.047, 9.864, 15.437], [9.956, 7.115, 18.875], [2.837, 7.147, 18.72], [4.665, 8.238, 18.638], [3.014, 5.759, 17.175], [4.69, 5.748, 21.03], [1.127, 4.69, 17.321], [6.436, 3.265, 22.789], [2.973, 4.428, 19.162], [2.936, 9.882, 21.327], [6.567, 0.224, 17.375], [2.943, 6.071, 22.846], [6.408, 4.034, 19.033], [8.19, 0.492, 21.039], [9.921, 4.396, 19.234], [10.212, 2.107, 18.004], [2.692, 2.0, 18.232], [2.938, 0.826, 22.849], [6.803, 5.564, 15.17], [1.186, 0.494, 21.04], [4.686, 3.222, 20.835], [6.438, 9.883, 21.327], [8.032, 0.95, 16.001], [6.44, 6.072, 22.846], [4.785, 9.618, 17.065], [8.194, 3.216, 20.837], [8.191, 5.745, 21.035], [9.659, 0.259, 17.406], [4.542, 3.138, 18.65], [4.687, 1.972, 22.419], [4.691, 7.218, 22.425], [9.939, 6.07, 22.851], [9.94, 4.631, 21.323], [5.097, 1.6, 17.516], [1.19, 7.217, 22.429], [4.542, 4.341, 17.036], [6.441, 8.514, 22.799], [3.004, 9.635, 19.149], [4.689, 8.47, 20.843], [6.436, 0.825, 22.847], [1.229, 8.446, 18.707], [2.874, 0.503, 13.876], [1.809, 8.487, 12.842], [4.72, 6.893, 17.006], [9.828, 1.947, 14.038], [1.314, 10.297, 12.868], [2.534, 5.432, 15.278], [7.952, 10.2, 13.393], [0.986, 5.831, 14.54], [9.785, 5.81, 15.157], [8.171, 5.974, 14.16], [1.2, 7.648, 14.263], [8.922, 0.503, 14.549], [8.558, 8.3, 15.654], [0.777, 2.133, 11.837], [1.096, 8.865, 15.637], [3.47, 3.581, 15.184], [2.589, 9.743, 15.144], [3.108, 1.637, 15.288]]}, "structure_after_r2SCAN": {"cell_angstrom": [10.5, 10.5, 28.0], "elements": "O O O Si O O Si O O Si Si Si O O Si Si O Si O Si O Si Si Si O O Si O Si O O O Si Si O O Si O O Si O O Si O O O O O O O O O O Si O Si Si O O Si O O O O O O O O Si O O O O O O O Hf Hf Hf Hf Hf Hf O Hf O Hf O O O O Hf O Hf O O O Hf O O Hf O O O O O O Hf Hf O O O O Hf Hf O O O O O O O O O O Hf O O O O O Hf Hf Hf Hf O Hf O Hf O O O O O Hf Al Al O O O O O Al O Al O Al Li O Al Li O O", "tags": "100100001000001110111101111100100010100001000010111100110001100001110101211222212111111212221122221122111111212121212111212221212211222212121221111111111111111111", "positions_angstrom": [[3.453, 1.548, 12.556], [1.394, 6.51, 7.404], [8.62, 4.161, 5.147], [0.725, 6.251, 10.665], [8.257, 10.079, 8.686], [5.277, 7.773, 5.619], [3.845, 8.242, 6.186], [9.301, 0.424, 6.585], [4.858, 8.324, 10.182], [4.896, 7.31, 8.897], [1.675, 0.043, 8.772], [8.517, 4.153, 8.275], [9.757, 8.275, 7.318], [2.667, 0.768, 7.735], [8.433, 10.058, 10.316], [0.086, 2.896, 13.011], [8.423, 3.091, 11.379], [6.628, 7.547, 6.472], [4.534, 5.84, 9.505], [4.281, 2.455, 11.534], [4.151, 2.013, 9.96], [7.483, 8.762, 12.688], [4.367, 3.67, 6.189], [4.561, 8.11, 11.792], [9.924, 10.436, 10.866], [10.226, 5.082, 11.203], [8.641, 4.725, 11.174], [1.068, 7.454, 11.633], [2.022, 5.938, 6.022], [6.277, 7.185, 8.039], [8.041, 8.706, 11.13], [3.202, 4.806, 6.055], [3.911, 0.792, 6.725], [8.727, 9.536, 7.236], [6.544, 2.706, 9.453], [3.847, 7.892, 7.79], [0.805, 0.535, 11.406], [3.892, 2.138, 5.767], [4.679, 3.568, 7.779], [0.535, 7.675, 8.125], [0.061, 2.708, 6.316], [0.696, 4.243, 13.496], [7.195, 4.681, 5.817], [7.486, 8.92, 6.405], [1.434, 8.998, 8.368], [0.747, 5.16, 5.305], [8.143, 7.739, 13.748], [3.81, 9.864, 5.944], [10.466, 6.964, 9.435], [7.43, 0.699, 10.81], [5.904, 8.411, 12.609], [5.866, 2.427, 11.96], [7.202, 4.192, 7.355], [10.064, 4.243, 5.966], [7.936, 5.406, 12.41], [3.641, 5.454, 10.82], [5.148, 2.332, 8.707], [7.341, 6.294, 5.756], [0.371, 0.977, 8.571], [7.089, 2.243, 10.92], [1.978, 0.185, 10.349], [2.702, 7.331, 5.432], [9.688, 4.899, 7.418], [8.979, 2.593, 8.391], [5.714, 4.137, 5.339], [2.107, 5.497, 10.306], [3.863, 4.031, 11.54], [8.189, 4.957, 9.638], [9.943, 1.676, 7.44], [4.009, 6.576, 11.938], [5.21, 1.019, 7.721], [3.402, 9.009, 12.48], [9.74, 0.844, 22.647], [7.962, 6.93, 16.862], [7.669, 1.281, 18.329], [0.991, 3.238, 20.631], [2.743, 4.655, 21.112], [0.991, 1.992, 22.219], [7.996, 7.237, 22.222], [9.662, 5.811, 17.146], [6.243, 4.656, 21.111], [8.132, 3.176, 18.526], [6.204, 7.005, 18.703], [7.908, 8.092, 18.598], [0.674, 7.54, 16.672], [3.009, 0.433, 16.826], [6.202, 9.608, 18.963], [8.002, 8.486, 20.639], [7.94, 9.37, 17.058], [0.992, 5.765, 20.832], [9.744, 9.901, 21.125], [0.994, 8.487, 20.638], [1.01, 3.322, 18.508], [1.019, 10.075, 17.126], [9.747, 8.533, 22.601], [2.742, 8.535, 22.595], [7.992, 1.99, 22.217], [2.74, 3.288, 22.587], [8.082, 4.42, 17.01], [6.264, 5.663, 16.867], [9.741, 3.286, 22.592], [4.491, 0.517, 20.828], [9.718, 9.734, 18.97], [9.869, 9.948, 15.271], [9.759, 7.136, 18.733], [2.637, 7.198, 18.483], [4.493, 8.259, 18.432], [2.871, 5.77, 16.991], [4.494, 5.769, 20.824], [0.951, 4.735, 17.118], [6.24, 3.286, 22.583], [2.785, 4.474, 18.956], [2.74, 9.903, 21.121], [6.39, 0.258, 17.174], [2.747, 6.092, 22.64], [6.217, 4.07, 18.84], [7.994, 0.513, 20.832], [9.728, 4.432, 19.028], [10.013, 2.169, 17.794], [2.497, 2.041, 18.074], [2.742, 0.847, 22.643], [6.63, 5.592, 14.994], [0.99, 0.515, 20.834], [4.489, 3.243, 20.628], [6.242, 9.904, 21.12], [7.839, 1.021, 15.834], [6.244, 6.093, 22.639], [4.627, 9.626, 16.871], [7.998, 3.238, 20.63], [7.995, 5.766, 20.828], [9.462, 0.317, 17.235], [4.351, 3.169, 18.455], [4.49, 1.993, 22.213], [4.495, 7.239, 22.218], [9.743, 6.091, 22.644], [9.744, 4.653, 21.116], [4.899, 1.596, 17.392], [0.994, 7.238, 22.223], [4.373, 4.345, 16.83], [6.245, 8.535, 22.592], [2.826, 9.683, 18.932], [4.493, 8.491, 20.636], [6.24, 0.846, 22.641], [1.012, 8.467, 18.512], [2.77, 0.508, 13.803], [1.748, 8.502, 12.779], [4.557, 6.908, 16.826], [9.669, 1.986, 13.889], [1.249, 10.314, 12.819], [2.385, 5.511, 15.105], [7.765, 10.224, 13.294], [0.822, 5.87, 14.39], [9.628, 5.796, 14.998], [8.035, 6.007, 14.048], [1.002, 7.694, 14.145], [8.739, 0.571, 14.399], [8.416, 8.365, 15.5], [0.713, 2.141, 11.75], [0.887, 8.926, 15.49], [3.275, 3.599, 14.956], [2.441, 9.735, 15.058], [2.938, 1.649, 15.195]]}, "run_times": ["melt and quench of 2 cells with the learned potential PET-MAD, 64 runs (162 atoms): 2,732 to 5,122 s each on 4 vCPUs (AMD EPYC, Intel Xeon).", "r²SCAN relaxation, 128 runs (162 atoms): 128 to 1,038 s each on 16 vCPUs (AMD EPYC, Intel Xeon).", "HSE06 single point, 4 runs (162 atoms): 562 to 957 s each on 16 vCPUs (AMD EPYC, Intel Xeon)."]}